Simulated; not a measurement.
{"formula": "Pd15GaBi4", "space_group": "P4/mmm", "property": "electric field gradients and quadrupole couplings", "method": {"name": "r²SCAN", "program": "dft", "known_error": "In our tests on 74 crystals, 83 quadrupole couplings of various elements lay typically 10% from the measured ones, and within 25% four times in five, though small ones can be far off."}, "notes": ["Spin–orbit coupling is left out, which can move the gradients at and beside Bi. In our tests it moved some heavy elements' by next to nothing, and Bi's in Bi₂Se₃ by over half."], "caution": "Some of these results are doubtful; see the notes after them.", "values": {"sites": null}, "structure": {"cell": {"a": 4.079, "c": 20.103}, "sites": [["Pd", "1a", 0, 0, 0], ["Pd", "2e", 0, 0.5, 0.5], ["Pd", "2g", 0, 0, 0.1949], ["Pd", "2g", 0, 0, 0.3978], ["Pd", "4i", 0, 0.5, 0.0898], ["Pd", "4i", 0, 0.5, 0.2955], ["Ga", "1c", 0.5, 0.5, 0], ["Bi", "2h", 0.5, 0.5, 0.1899], ["Bi", "2h", 0.5, 0.5, 0.3969]], "relaxed_in": "r²SCAN", "starting_structure": "a calculated one from the Alexandria database"}, "ground_state": {"method": "r²SCAN", "program": "dft", "energy_above_hull_meV_per_atom": 20, "magnetic_order": "none"}, "notes_on_the_results": {"notes": ["The gradients are for atoms at rest. Vzz is the tensor's principal value of largest size, in 10²¹ V/m², and η its asymmetry. C_Q is the size of eQVzz/h, for ²⁰⁹Bi, which has spin 9/2 and Q = −422 mb (arXiv:2503.19488). A site's number counts its element's sites in the structure's order. None is given as a value, since a gradient at Bi didn't settle.", "At Bi1, Vzz = +5.94 along c and η = 0, so ²⁰⁹Bi has C_Q = 60.6 MHz and its highest NQR line at 10.1 MHz.", "The gradient at Bi2 didn't settle, since its Vzz of about +1.65 changes by 0.96 on a coarser mesh of k-points.", "By Löwdin's projections, Bi1's p orbital along the axis of Vzz holds 0.98 electrons, and the two across it 1.01 each on average. These counts move charge from anions to cations, so they compare only between sites with like neighbours, and to about 0.03 electron. In our tests an imbalance of under 0.2 electron followed the gradient poorly.", "Vzz at other sites: Pd1 −5.11, Pd2 −8.07, Pd3 −8.26, Pd4 −7.86, Pd5 −7.47, Pd6 −7.98, Ga −0.40.", "At another element's site that isn't called unsure, a coarser mesh of k-points may change the gradient by up to a quarter, or by 0.04 × 10²¹ V/m² where it is small."]}, "run_times": {"this_property": ["r²SCAN single point with electric field gradients, 2 runs (20 atoms, 800 eV cutoff): 54 s (288 k-points) and 1.8 min (576 k-points) on 16 vCPUs (Intel Xeon).", "r²SCAN single point (20 atoms, 676 k-points): 70 s on 16 vCPUs (Intel Xeon).", "Together these used 62 vCPU-minutes."]}}